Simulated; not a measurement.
{"formula": "Sr3Sc2In9", "space_group": "Immm", "property": "electric field gradients and quadrupole couplings", "method": {"name": "r²SCAN", "program": "dft", "known_error": "In our tests on 74 crystals, 83 quadrupole couplings of various elements lay typically 10% from the measured ones, and within 25% four times in five, though small ones can be far off."}, "notes": ["The gradients are for atoms at rest. Vzz is the tensor's principal value of largest size. A coupling is the size of eQVzz/h, for the isotope's tabulated quadrupole moment Q (Stone, IAEA, INDC(NDS)-0833, 2021). A site's number counts its element's sites in the structure's order.", "Spin–orbit coupling is left out, which can move the gradients at and beside In. In our tests it moved some heavy elements' by next to nothing, and Bi's in Bi₂Se₃ by over half."], "caution": "Some of these results are doubtful; see the notes after them.", "values": {"sites": {"Sr1": {"Vzz_1e21_V_per_m2": 1.25, "asymmetry": 0.05, "isotope": "87Sr", "quadrupole_coupling_size_MHz": 9.23, "highest_NQR_line_MHz": 1.54}, "Sr2": {"Vzz_1e21_V_per_m2": -1.68, "asymmetry": 0.42, "isotope": "87Sr", "quadrupole_coupling_size_MHz": 12.4, "highest_NQR_line_MHz": 2.04}, "Sc": {"Vzz_1e21_V_per_m2": -0.6, "asymmetry": 0.44, "isotope": "45Sc", "quadrupole_coupling_size_MHz": 3.19, "highest_NQR_line_MHz": 0.671}, "In1": {"Vzz_1e21_V_per_m2": -19.4, "asymmetry": 0.29, "Vzz_axis": "along a", "isotope": "115In", "quadrupole_coupling_size_MHz": 361, "highest_NQR_line_MHz": 59.8}, "In2": {"Vzz_1e21_V_per_m2": -7.85, "asymmetry": 0.57, "Vzz_axis": "along a", "isotope": "115In", "quadrupole_coupling_size_MHz": 147, "highest_NQR_line_MHz": 23.8}, "In3": {"Vzz_1e21_V_per_m2": 7.18, "asymmetry": 0.58, "Vzz_axis": "at 68° to its shortest bond (to In)", "isotope": "115In", "quadrupole_coupling_size_MHz": 134, "highest_NQR_line_MHz": 21.7}}}, "structure": {"cell": {"a": 4.792, "b": 11.042, "c": 14.622}, "sites": [["Sr", "2a", 0, 0, 0], ["Sr", "4i", 0, 0, 0.2978], ["Sc", "4h", 0, 0.1825, 0.5], ["In", "2d", 0.5, 0, 0.5], ["In", "8l", 0, 0.284, 0.1357], ["In", "8l", 0, 0.3632, 0.3398]], "relaxed_in": "r²SCAN", "starting_structure": "a calculated one from the Alexandria database"}, "ground_state": {"method": "r²SCAN", "program": "dft", "energy_above_hull_meV_per_atom": 71, "magnetic_order": "none"}, "notes_on_the_results": {"notes": ["By Löwdin's projections, In1's p orbital along the axis of Vzz holds 1.05 electrons, and the two across it 0.69 each on average; In2's p orbital along the axis of Vzz holds 0.79 electrons, and the two across it 0.71 each on average; In3's p orbital along the axis of Vzz holds 0.68 electrons, and the two across it 0.77 each on average. These counts move charge from anions to cations, so they compare only between sites with like neighbours, and to about 0.03 electron. In our tests such counts followed large changes of a gradient, but not always those of about 10%.", "At Sr1, Sr2 and Sc, a coarser mesh of k-points may change the gradient by up to a quarter, or by 0.04 × 10²¹ V/m² where it is small."]}, "run_times": {"this_property": ["r²SCAN single point with electric field gradients, 2 runs (14 atoms): 14 s (288 k-points) and 21 s (640 k-points) on 16 vCPUs (AMD EPYC).", "r²SCAN single point (14 atoms, 288 k-points): 20 s on 16 vCPUs (AMD EPYC).", "Together these used 15 vCPU-minutes."]}}